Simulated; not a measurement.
{"formula": "Li2PbPuBr8", "space_group": "P-1", "property": "band gap", "method": {"name": "HSE06, without phonons or spin–orbit coupling", "program": "dft", "known_error": "We have no test on such magnets, and in our tests on four magnetic dioxides of actinides HSE06 missed the measured gap by 0.3 eV on average."}, "notes": ["The least direct gap is taken within one spin.", "Spin–orbit coupling, which is left out, splits a partly filled f shell, and may change this gap markedly.", "Coordinates of k are in the reciprocal axes of the conventional cell.", "The remaining notes are on the crystal's structure and ground state.", "A partly filled 5f shell has several states in r²SCAN, and a calculation can end in one that is up to 0.1 eV per atom above the lowest, with another gap and another ranking of the magnetic orders.", "r²SCAN puts the filled 5f levels of plutonium too high and the empty ones too low, so the real gap may be much wider than r²SCAN's, as it was by 1.5 to 2 eV in our tests of three dioxides.", "r²SCAN+rVV10 can choose the wrong magnetic order, or give one to a crystal that really has none."], "caution": "The crystal's structure or ground state is in some doubt; see the notes after the results.", "values": {"band_gap_eV": 1.44, "gap_type": "between opposite spins", "valence_top_at": "zone-boundary point k = (0, 0, 0.5)", "conduction_bottom_at": "zone-boundary point k = (0, 0.5, 0)", "least_direct_gap_eV": 1.5, "least_direct_gap_at": "zone-boundary point k = (0.5, 0, −0.5)", "band_gap_with_spin_orbit_eV": null}, "structure": {"cell": {"a": 6.716, "b": 6.92, "c": 8.634, "alpha": 72.17, "beta": 89.82, "gamma": 78.62}, "sites": [["Li", "2i", 0.4585, 0.3532, 0.1768], ["Pb", "1a", 0, 0, 0], ["Pu", "1b", 0, 0, 0.5], ["Br", "2i", 0.0921, 0.2721, 0.2036], ["Br", "2i", 0.1246, 0.2383, 0.6689], ["Br", "2i", 0.3774, 0.7524, 0.5386], ["Br", "2i", 0.4174, 0.7384, 0.0685]], "relaxed_in": "r²SCAN+rVV10", "starting_structure": "a calculated one from the Alexandria database"}, "ground_state": {"method": "r²SCAN+rVV10", "program": "dft", "energy_above_hull_meV_per_atom": 44, "band_gap_eV": 0.69, "band_gap_with_spin_orbit_eV": 0.64, "magnetic_order": "ferromagnetic", "kind_of_order_is_decided_in_this_method": false}, "notes_on_the_results": {"notes": ["The valence top is in the minority spin, and the conduction bottom in the other.", "HSE06 with spin–orbit coupling isn't set up here for magnets. The change that the coupling makes in r²SCAN+rVV10 would leave a gap of 1.39 eV, but what it does to this partly filled shell there needn't hold in HSE06.", "The remaining notes are on the crystal's structure and ground state.", "The ground state's moments on plutonium are the spins alone, without the orbital moments that spin–orbit coupling brings. The real moments on plutonium, and their order, may be quite different, or they may vanish.", "The magnetic order is undecided, since the lowest states are too close to rank with confidence.", "The gap depends on the order: in r²SCAN+rVV10 and on the same k-points, another state, with opposed spins and no net moment, has a gap that is 0.11 eV wider."]}, "run_times": {"this_property": ["HSE06 single point with band energies, 2 runs (12 atoms, 18 k-points, bands at 7 k-points, spin-polarised): 14 to 18 min each on 16 vCPUs (Intel Xeon).", "PBEsol+U single point, 2 runs (12 atoms, 12 k-points, spin-polarised): 24 to 58 s each on 4 vCPUs (Intel Xeon).", "PBEsol+U single point (12 atoms, 12 k-points, spin-polarised): 18 s on 16 vCPUs (AMD EPYC).", "PBEsol+U search for the lowest filling of the orbitals (12 atoms, 12 k-points, spin-polarised, light settings): 2.0 min on 4 vCPUs (Intel Xeon).", "Together these used 8.9 vCPU-hours."]}}